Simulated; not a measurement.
{"formula": "Rb2TeBr2Cl4", "space_group": "I4/m", "property": "refractive index and optical absorption", "method": {"name": "r²SCAN+rVV10 by independent particles, moved to HSE06's gap, without excitons, local fields, phonons or spin–orbit coupling", "program": "dft", "known_error": "In our tests on 54 crystals with direct gaps over 1.2 eV, it missed the refractive index measured below the gap by 3% on average, while Abbe numbers were about a quarter too high, and absorption near the edge was often only half the measured."}, "notes": ["The onsets share the error of HSE06's gap. In our tests on 150 semiconductors to which it gave 1 to 4 eV, HSE06 missed the measured gap by 0.3 eV on average, and was up to about 1 eV too narrow in ionic ones.", "Coordinates of k are in the reciprocal axes of the conventional cell.", "The remaining notes are on the crystal's structure and ground state.", "The gap of a halide in r²SCAN+rVV10 is typically 25 to 35% too narrow, by our tests."], "caution": "Some of these results are doubtful; see the notes after them.", "values": {"refractive_index_at_long_wavelengths": 2.06, "electronic_permittivity": 4.23, "refractive_index_at_589_nm": 2.19, "refractive_index_at_589_nm_by_polarisation": {"across c": 2.11, "along c": 2.35}, "birefringence_at_long_wavelengths": 0.157, "birefringence_at_589_nm": 0.241, "abbe_number": 8.9, "onset_of_direct_absorption_at_1_per_μm_eV": 3.25, "onset_above_band_gap_eV": 0.4, "onset_of_direct_absorption_at_10_per_μm_eV": 3.31, "direct_absorption_at_589_nm_per_μm": 0, "efficiency_of_an_ideal_solar_cell_0.5_μm_thick_by_direct_absorption_percent": 2.2}, "structure": {"cell": {"a": 7.242, "c": 10.604}, "sites": [["Rb", "4d", 0, 0.5, 0.25], ["Te", "2a", 0, 0, 0], ["Br", "4e", 0, 0, 0.2557], ["Cl", "8h", 0.2106, 0.2818, 0]], "relaxed_in": "r²SCAN+rVV10", "starting_structure": "a calculated one, made by putting other elements into a structure from the Materials Project or the Crystallography Open Database and relaxing it with the learned potential PET-OMat"}, "ground_state": {"method": "r²SCAN+rVV10", "program": "dft", "energy_above_hull_meV_per_atom": 3, "magnetic_order": "none"}, "notes_on_the_results": {"notes": ["Every transition is moved up by 0.49 eV, which makes the least direct gap 3.25 eV, as in HSE06. The band gap in HSE06 is 2.86 eV, and without phonons nothing is absorbed between the two.", "The transition across r²SCAN+rVV10's least direct gap, at the zone-boundary point k = (0.5, 0, 0.5), is allowed: its Kane energy 2|p|²/m is 1.69 eV, as a mean over polarisations (0.90 across c and 3.3 along c).", "Up to 10 eV, the mean ε₂, smoothed by 0.1 eV, has peaks of 5.1 at 3.6 eV, 6.1 at 4.2 eV, 4.6 at 5.2 eV and 4.8 at 5.8 eV.", "Sunlight (AM1.5G) offers 2.7 mA/cm² above the band gap of 2.86 eV, of which a film 500 nm thick on a mirror, with no reflection at its front, absorbs 0.9 by direct transitions. With only the radiative loss of a perfect absorber with that gap, a film's efficiency would be 2.2%. With so indirect a gap a real film also absorbs with a phonon's help, as silicon does, and could be far more efficient.", "Spin–orbit coupling, which is left out, narrows the least direct gap by 0.11 eV, and may move the onsets by as much."]}, "run_times": {"this_property": ["HSE06 single point (9 atoms, 4×4×4 k-mesh): 25 s on 16 vCPUs (Intel Xeon).", "r²SCAN+rVV10 single point with independent-particle optics (9 atoms, 4×4×4 k-mesh, 87 bands, k·p interpolation between the k-points): 33 s on 4 vCPUs (Intel Xeon).", "r²SCAN+rVV10 single point with independent-particle optics (9 atoms, 4×4×4 k-mesh, 1 k-point for the optics, 21 empty bands): 28 s on 4 vCPUs (Intel Xeon).", "Together these used 11 vCPU-minutes."]}}